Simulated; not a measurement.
{"formula": "HfZr2Ni4Bi2Sb2", "space_group": "I-42m", "property": "relaxed structure and formation energy", "method": {"name": "r²SCAN", "program": "our DFT code", "known_error": "On compounds other than oxides and halides in our tests, it missed measured formation enthalpies by 0.06 eV per atom and volumes by 1.6% on average. Its competing phases and elements may have used one too. Put on one zero, their energies agreed within 0.13 meV per atom in nine of ten, but about one magnetic run in fifty ended in another state."}, "notes": ["A learned potential took the relaxation's first steps, and DFT finished it. No distortion of lower symmetry was looked for, except any that an order of spins or orbitals brings, so the crystal may be unstable against one.", "The values with spin–orbit coupling rest on a further run, with no atom moved. All the others leave it out. In our tests on four compounds of Pb, formation energies lay 0.12 eV per atom below measured enthalpies on average without the coupling, and 0.03 below with it.", "The hull is built from a list of measured and predicted phases of these elements, in the same method. Most of those were relaxed by a learned potential and then loosely by DFT, which in a few left the potential's cell as it was.", "In our tests the cohesive energies of 22 transition metals missed by 0.4 eV per atom on average, and a compound carries its elements' errors in proportion.", "Without spin–orbit coupling, which lowers free atoms of Tl, Pb, Bi and Po, the cohesive energy is too high.", "Our list of phases has no other structure of this formula, so none was compared.", "Without spin–orbit coupling, the gap in r²SCAN of a compound of Pb, Bi or Po can be far wider than the real one, as it is in PbTe and Bi₂Te₃."], "caution": "Some of these results are doubtful; see the notes after them.", "values": {"formation_energy_eV_per_atom": -0.571, "energy_above_hull_meV_per_atom": 0, "cohesive_energy_eV_per_atom": 4.75, "band_gap_eV": 0.5, "gap_is_direct": false, "least_direct_gap_eV": 1.15, "density_g_per_cm3": 9.18, "volume_Å3_per_atom": 20.68, "magnetic_order": "none", "formation_energy_with_spin_orbit_eV_per_atom": -0.548, "band_gap_with_spin_orbit_eV": 0.49, "least_direct_gap_with_spin_orbit_eV": 1.08, "dimensions_of_bonding": 3, "is_polar": false, "nearest_neighbours_Å": {"Ni–Sb": 2.58, "Zr–Ni": 2.59, "Hf–Ni": 2.61, "Ni–Bi": 2.7}, "neighbours": {"Hf": "4 Ni at 2.61 Å, 4 Bi at 3.05 Å and 2 Sb at 3.19 Å", "Zr": "4 Ni at 2.59 Å, 2 Bi at 3.05 Å and 4 Sb at 3.06 Å", "Ni": "2 Sb at 2.58 and 2.61 Å, 2 Zr at 2.59 Å, 1 Hf at 2.61 Å and 2 Bi at 2.70 Å", "Bi": "4 Ni at 2.70 Å, 2 Zr at 3.05 Å and 2 Hf at 3.05 Å", "Sb": "4 Ni (2 at 2.58 and 2 at 2.61 Å), 4 Zr at 3.06 Å and 1 Hf at 3.19 Å"}, "lowest_mixture_of_other_formulas": [{"formula": "Zr3Ni4Bi4", "space_group": "I-42m", "share_of_atoms": 0.5, "formation_energy_eV_per_atom": -0.445, "structure_is_from": "OQMD"}, {"formula": "Hf3Ni4Sb4", "space_group": "I-42m", "share_of_atoms": 0.333, "formation_energy_eV_per_atom": -0.67, "structure_is_from": "OQMD"}, {"formula": "Zr3Ni4Sb4", "space_group": "I-42m", "share_of_atoms": 0.167, "formation_energy_eV_per_atom": -0.731, "structure_is_from": "OQMD"}], "energy_above_that_mixture_meV_per_atom": -3}, "structure": {"cell": {"a": 6.109, "c": 12.193}, "sites": [["Hf", "2a", 0, 0, 0], ["Zr", "4d", 0, 0.5, 0.25], ["Ni", "8i", 0.2371, 0.2371, 0.1327], ["Bi", "4c", 0, 0.5, 0], ["Sb", "4e", 0, 0, 0.2616]], "relaxed_in": "r²SCAN", "before_relaxation": {"source": "a calculated one from the Open Quantum Materials Database", "space_group": "I-42m", "cell": {"a": 6.128, "c": 12.33}, "sites": [["Hf", "2a", 0, 0, 0], ["Zr", "4d", 0, 0.5, 0.25], ["Ni", "8i", 0.237, 0.237, 0.1319], ["Bi", "4c", 0, 0.5, 0], ["Sb", "4e", 0, 0, 0.262]]}}, "repeats": [{"of": "relaxation and ground state", "report": ["VASP relaxed HfZr₂Ni₄Bi₂Sb₂ again in r²SCAN, from our DFT code's structure but with its own starting spins, with VASP's own PAW files and energies of the elements. Our DFT code's values are in brackets.", "It has space group I-42m, with a = 6.107 Å (6.109 Å), c = 12.190 Å (12.193 Å), and no atom shifted by more than 0.004 Å within the cell.", "Formation energy: −0.570 eV per atom (−0.571).", "Volume: 20.66 Å³ per atom (20.68).", "Gap: 0.50 eV (0.50)."], "run_times": {"this_calculation": ["The learned potential PET-OMat, finite-difference Hessian to precondition DFT's relaxation (11 atoms): 11 s on 4 vCPUs (AMD EPYC)."]}}], "notes_on_the_results": {"notes": ["With a gap as narrow as this crystal's, r²SCAN can put the wrong valley lowest, as it does in Ge.", "The formation energy is relative to hcp Hf, ω-Zr (lower in r²SCAN than its usual form), ferromagnetic fcc Ni, rhombohedral Bi and rhombohedral Sb.", "No moments survive from a start with parallel spins.", "The band gap is indirect, from the zone-boundary point k = (0.5, 0.5, 0) to the zone-boundary point k = (0, 0, 1). The least direct gap lies at a point near k = (0.33, 0, 1). Here k is in the reciprocal axes of the conventional cell."]}, "run_times": {"relaxation_and_ground_state": ["The learned potential PET-OMat, first guess at the structure, which DFT may not use (11 atoms): 8 s on 4 vCPUs (AMD EPYC).", "Our DFT code, r²SCAN single point, 4 runs (11 atoms): from 14 s (75 k-points) to 24 s (200 k-points) on 4 vCPUs (AMD EPYC), summing to 85 s.", "Our DFT code, r²SCAN relaxation (11 atoms, 75 k-points, 5 steps): 22 s on 4 vCPUs (AMD EPYC).", "Our DFT code, r²SCAN single point with band energies, 2 runs (11 atoms, 5×5×5 k-mesh): 25 s (bands at 22 k-points) and 46 s (bands at 71 k-points) on 4 vCPUs (AMD EPYC).", "Our DFT code, r²SCAN+SOC single point with band energies (11 atoms, 75 k-points, bands at 10 k-points): 27 s on 16 vCPUs (AMD EPYC).", "Together these used 20 vCPU-minutes."]}}